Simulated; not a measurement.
{"formula": "Mn2NiPtN", "space_group": "P4/mmm", "property": "relaxed structure and formation energy", "method": {"name": "r²SCAN", "program": "our DFT code", "known_error": "On magnetic metals in our tests, it missed measured formation enthalpies by 0.08 eV per atom and volumes by 2% on average. Its competing phases and elements may have used any of our builds. Put on one zero, their energies agreed within 0.13 meV per atom in nine of ten, but about one magnetic run in fifty ended in another state."}, "notes": ["A learned potential took the relaxation's first steps, and DFT finished it. No distortion of lower symmetry was looked for, except any that an order of spins or orbitals brings, so the crystal may be unstable against one.", "The values with spin–orbit coupling rest on a further run, with no atom moved and the spins started along c. All the others leave it out. In our tests on six compounds, our DFT code and VASP differed by 0.01 eV per atom on average in the coupling's effect on the formation energy.", "The hull is built from a list of measured and predicted phases of these elements, in the same method. Most of those were relaxed by a learned potential and then loosely by DFT, which in a few left the potential's cell as it was.", "In our tests the cohesive energies of 22 transition metals missed by 0.4 eV per atom on average, and a compound carries its elements' errors in proportion.", "The states at the Fermi level are averaged over about 0.1 eV.", "Our list of phases has no other structure of this formula, so none was compared.", "r²SCAN can give a metal moments that are too large, or that the real one lacks, and can choose the wrong order.", "r²SCAN's large moments on Mn made several metals' volumes over 5% too large in our tests."], "values": {"formation_energy_eV_per_atom": -0.548, "energy_above_hull_meV_per_atom": 0, "cohesive_energy_eV_per_atom": 4.86, "band_gap_eV": 0.0, "states_at_fermi_level_per_eV_per_atom": 0.29, "unenhanced_sommerfeld_coefficient_mJ_per_K2_per_mol_of_atoms": 0.69, "density_g_per_cm3": 10.6, "volume_Å3_per_atom": 11.83, "magnetic_order": "antiferromagnetic", "kind_of_order_is_decided_in_this_method": true, "net_moment_μB_per_formula_unit": 0.0, "formation_energy_with_spin_orbit_eV_per_atom": -0.534, "band_gap_with_spin_orbit_eV": 0.0, "states_at_fermi_level_with_spin_orbit_per_eV_per_atom": 0.3, "dimensions_of_bonding": 3, "is_polar": false, "nearest_neighbours_Å": {"Ni–N": 1.89, "Mn–N": 1.98, "Mn–Pt": 2.74}, "neighbours": {"Mn": "2 N at 1.98 Å (180° apart), 4 Ni at 2.74 Å, 4 Pt at 2.74 Å and 4 Mn at 2.79 Å", "Ni": "2 N at 1.89 Å (180° apart), 8 Mn at 2.74 Å and 4 Pt at 2.79 Å", "Pt": "8 Mn at 2.74 Å and 4 Ni at 2.79 Å [cuboctahedron]", "N": "2 Ni at 1.89 Å and 4 Mn at 1.98 Å [NNi₂Mn₄ octahedron]"}, "shortest_distances_of_other_pairs_Å": {"Ni–Ni": 3.79, "Pt–Pt": 3.79}, "lowest_mixture_of_other_formulas": [{"formula": "NiMn2N2", "space_group": "I4/mmm", "share_of_atoms": 0.5, "formation_energy_eV_per_atom": -0.473, "structure_is_from": "the Materials Project"}, {"formula": "MnPt", "space_group": "P4/mmm", "share_of_atoms": 0.4, "formation_energy_eV_per_atom": -0.76, "structure_is_from": "the Materials Project"}, {"formula": "Ni", "share_of_atoms": 0.1}], "energy_above_that_mixture_meV_per_atom": -7}, "structure": {"cell": {"a": 3.952, "c": 3.787}, "sites": [["Mn", "2e", 0, 0.5, 0.5], ["Ni", "1a", 0, 0, 0], ["Pt", "1c", 0.5, 0.5, 0], ["N", "1b", 0, 0, 0.5]], "relaxed_in": "r²SCAN", "before_relaxation": {"source": "a calculated one from the Alexandria database", "space_group": "P4/mmm", "cell": {"a": 3.955, "c": 3.809}, "sites": [["Mn", "2e", 0, 0.5, 0.5], ["Ni", "1a", 0, 0, 0], ["Pt", "1c", 0.5, 0.5, 0], ["N", "1b", 0, 0, 0.5]]}}, "notes_on_the_results": {"notes": ["The formation energy is relative to antiferromagnetic δ-Mn (lower in r²SCAN than its usual form), ferromagnetic fcc Ni, fcc Pt and N₂ molecules.", "Its electrons could fill whole bands, but these overlap the next by at least 1.13 eV."]}, "run_times": {"relaxation_and_ground_state": ["The learned potential PET-OMat, first guess at the structure, which DFT may not use (5 atoms): 9 s on 4 vCPUs (AMD EPYC).", "Our DFT code, r²SCAN single point, 12 runs (spin-polarised): from 8 s (5 atoms, 150 k-points) to 21 s (5 atoms, 1,458 k-points) on 4 vCPUs (AMD EPYC), summing to 2.6 min.", "Our DFT code, r²SCAN single point, 3 runs (spin-polarised): from 11 s (20 atoms, 160 k-points, light settings) to 11 s (10 atoms, 810 k-points) on 16 vCPUs (AMD EPYC), summing to 33 s.", "Our DFT code, r²SCAN relaxation (5 atoms, 640 k-points, spin-polarised, 7 steps): 19 s on 4 vCPUs (AMD EPYC).", "Our DFT code, r²SCAN relaxation, 4 runs (spin-polarised): from 11 s (5 atoms, 1,458 k-points, 5 steps) to 20 s (10 atoms, 7×7×7 k-mesh, 9 steps) on 16 vCPUs (AMD EPYC), summing to 58 s.", "Our DFT code, r²SCAN single point with band energies (10 atoms, 810 k-points, bands at 175 k-points, spin-polarised): 19 s on 16 vCPUs (AMD EPYC).", "Our DFT code, r²SCAN single point with density of states (10 atoms, 144 k-points, 1,152-point k-mesh for the density of states, spin-polarised): 12 s on 16 vCPUs (AMD EPYC).", "Our DFT code, r²SCAN+SOC single point with density of states (10 atoms, 144 k-points, 1,152-point k-mesh for the density of states): 23 s on 16 vCPUs (AMD EPYC).", "Together these used 51 vCPU-minutes."]}}